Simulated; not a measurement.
{"formula": "HfSnO4", "space_group": "I4_1md", "property": "infrared spectrum", "method": {"name": "r²SCAN, from the harmonic vibrations at Γ and the Born charges", "program": "dft", "known_error": "In our tests of r²SCAN on 200 measured infrared and Raman lines of 41 crystals, half of the frequencies were within 1.6% and nine in ten within 7%, soft ones worst, but no intensity was compared with a measurement."}, "notes": ["By symmetry, the optical modes are 6B1 + 2B2, seen in Raman spectra alone; 5A1 + 9E, seen in both Raman and infrared spectra; and 2A2, seen in neither.", "Only a few kinds of bond are examined in naming a mode's motion, so it may also stretch others.", "The lines are at their harmonic, transverse frequencies. Stability away from Γ wasn't calculated. Intensities are areas, averaged over directions and for a mole of the formula as it's written. A relative one has the largest as 100, and is null where symmetry forbids the line. Brackets give the direction of the field that is absorbed. Only the main shares of the kinetic energy are given.", "The values leave out spin–orbit coupling.", "The remaining notes are on the crystal's structure and ground state.", "The gap in r²SCAN is typically 20 to 30% too narrow, by our tests."], "caution": "The crystal's structure or ground state is in some doubt; see the notes after the results.", "values": {"infrared_active_lines": 14, "strongest_line_cm-1": 375, "its_intensity_km_per_mol": 1961, "total_intensity_km_per_mol": 6051, "highest_polar_longitudinal_frequency_cm-1": 733, "lines": [{"frequency_cm-1": 75, "symmetry": "E (⊥ c)", "relative_intensity": 1, "raman_active": true, "kinetic_energy": "Hf 50%, Sn 33%, O 17%"}, {"frequency_cm-1": 118, "symmetry": "B1", "relative_intensity": null, "raman_active": true, "kinetic_energy": "Hf 66%, Sn 29%"}, {"frequency_cm-1": 127, "symmetry": "B2", "relative_intensity": null, "raman_active": true, "kinetic_energy": "O 100%"}, {"frequency_cm-1": 178, "symmetry": "E (⊥ c)", "relative_intensity": 6, "raman_active": true, "kinetic_energy": "Hf 59%, Sn 33%"}, {"frequency_cm-1": 225, "symmetry": "E (⊥ c)", "relative_intensity": 41, "raman_active": true, "kinetic_energy": "O 72%, Hf 18%"}, {"frequency_cm-1": 248, "symmetry": "B2", "relative_intensity": null, "raman_active": true, "kinetic_energy": "O 100%"}, {"frequency_cm-1": 249, "symmetry": "E (⊥ c)", "relative_intensity": 4, "raman_active": true, "kinetic_energy": "O 69%, Sn 30%"}, {"frequency_cm-1": 250, "symmetry": "A2", "relative_intensity": null, "raman_active": false, "kinetic_energy": "O 100%"}, {"frequency_cm-1": 260, "symmetry": "E (⊥ c)", "relative_intensity": 33, "raman_active": true, "kinetic_energy": "Sn 55%, O 25%, Hf 20%"}, {"frequency_cm-1": 262, "symmetry": "A1 (∥ c)", "relative_intensity": 9, "raman_active": true, "kinetic_energy": "Hf 49%, Sn 40%"}, {"frequency_cm-1": 273, "symmetry": "B1", "relative_intensity": null, "raman_active": true, "kinetic_energy": "Sn 65%, Hf 32%"}, {"frequency_cm-1": 375, "symmetry": "A1 (∥ c)", "relative_intensity": 100, "raman_active": true, "kinetic_energy": "O 74%, Sn 25%", "motion": "stretches Sn–O and Hf–O"}, {"frequency_cm-1": 388, "symmetry": "A2", "relative_intensity": null, "raman_active": false, "kinetic_energy": "O 100%"}, {"frequency_cm-1": 450, "symmetry": "E (⊥ c)", "relative_intensity": 1, "raman_active": true, "kinetic_energy": "O 100%", "motion": "stretches Sn–O"}, {"frequency_cm-1": 483, "symmetry": "A1 (∥ c)", "relative_intensity": 0, "raman_active": true, "kinetic_energy": "O 98%", "motion": "stretches Sn–O"}, {"frequency_cm-1": 491, "symmetry": "B1", "relative_intensity": null, "raman_active": true, "kinetic_energy": "O 97%", "motion": "stretches Hf–O"}, {"frequency_cm-1": 497, "symmetry": "E (⊥ c)", "relative_intensity": 49, "raman_active": true, "kinetic_energy": "O 98%", "motion": "stretches Hf–O"}, {"frequency_cm-1": 510, "symmetry": "B1", "relative_intensity": null, "raman_active": true, "kinetic_energy": "O 96%", "motion": "stretches Sn–O"}, {"frequency_cm-1": 521, "symmetry": "E (⊥ c)", "relative_intensity": 26, "raman_active": true, "kinetic_energy": "O 97%", "motion": "stretches Sn–O and Hf–O"}, {"frequency_cm-1": 556, "symmetry": "E (⊥ c)", "relative_intensity": 37, "raman_active": true, "kinetic_energy": "O 96%", "motion": "stretches Sn–O"}, {"frequency_cm-1": 620, "symmetry": "A1 (∥ c)", "relative_intensity": 0, "raman_active": true, "kinetic_energy": "O 100%", "motion": "stretches Hf–O"}, {"frequency_cm-1": 679, "symmetry": "B1", "relative_intensity": null, "raman_active": true, "kinetic_energy": "O 99%", "motion": "stretches Sn–O"}, {"frequency_cm-1": 702, "symmetry": "A1 (∥ c)", "relative_intensity": 0, "raman_active": true, "kinetic_energy": "O 99%", "motion": "stretches Hf–O and Sn–O"}, {"frequency_cm-1": 788, "symmetry": "B1", "relative_intensity": null, "raman_active": true, "kinetic_energy": "O 100%", "motion": "stretches Hf–O"}]}, "structure": {"cell": {"a": 6.788, "c": 6.439}, "sites": [["Hf", "4a", 0, 0, 0], ["Sn", "4a", 0, 0, 0.4966], ["O", "8b", 0, 0.1952, 0.7461], ["O", "8b", 0, 0.1949, 0.25]], "relaxed_in": "r²SCAN", "starting_structure": "a calculated one from the Alexandria database"}, "ground_state": {"method": "r²SCAN", "program": "dft", "energy_above_hull_meV_per_atom": 50, "magnetic_order": "none"}, "notes_on_the_results": {"notes": ["The Born charges, as means over directions and each element's atoms, are 5.49 for Hf, 4.41 for Sn and −2.48 for O. A line's dipole needn't follow from the mean Born charges, since their principal values run from −3.84 to −1.35 for O.", "The remaining notes are on the crystal's structure and ground state.", "Learned potentials relaxed some other structures of this formula and put them higher, and DFT didn't calculate them, so one may still be lower."]}, "run_times": {"this_property": ["r²SCAN DFPT Γ-point phonons, permittivity and Born charges with their ground state (12 atoms, 4×4×4 k-mesh, further k-points of its own for the field's response): 30 s on 16 vCPUs (AMD EPYC)."]}}